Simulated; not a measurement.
{"material": "amorphous Hf₀.₆Mg₀.₄O₁.₃₇N₀.₁₅ on 4H-SiC", "family": "amorphous insulators on GaN and silicon carbide", "design": {"channel": "4H-SiC", "host": "Hf", "guest": "Mg", "share": 0.4, "nitrogen": 0.1}, "what": "one cell of amorphous Hf₀.₆Mg₀.₄O₁.₃₇N₀.₁₅", "formula": "Hf26Mg17N6O60", "method": "Quenched from the melt with the learned potential PET-MAD, which also gave the vibrations, and relaxed with its cell in r²SCAN (our DFT code). The gap with vibrations is from one snapshot, so its difference from the gap at rest is noisy. A gap is at Γ. It passes over one filled level for every 20 anions, and up to as many empty ones that are spread over fewer than ten atoms. The optical permittivity is from r²SCAN in VASP.", "check_against_measurements": {"summary": "Barriers for holes were compared with 18 photoemission values from three groups, mostly of simple oxides on GaN. A change of insulator within one group's values was 0.63 eV off, against 1.03 eV for predicting no change, but among the metal oxides alone it was hardly better than predicting no change. Barriers for electrons failed the same check (1.6 eV off, no better than no change), and oxynitrides, the interface's own dipole and the other properties are unchecked.", "properties": {"barrier for holes": {"bar": "missed, with an error in a change of 0.63 eV, where 0.5 was allowed and predicting no change gives 1.03", "least_change_taken_as_resolved": "0.65 eV"}}, "failed": {"barrier for electrons": "an error in a change of 1.63 eV, against a bar of 0.50 and 1.60 for predicting no change"}}, "known_limit": "Against 12 measured cases on GaN and SiC, ten of this method's conduction edges were within about 0.8 eV, as often high as low. MgO's was about 3 eV too low, and that of an oxide of Al and Ti 1.5 eV too high. So a change in the barrier for electrons between insulators was no better than predicting none.", "caveats": ["By our own rule, a cell is partly crystallised if its cations' strongest Bragg peak is over half a perfect crystal's. Glassy ones have 0.15 to 0.4 of it, and some lie between.", "The hybrid's gaps of these glasses can miss those of real films by about 2 eV either way. Silica's is 9.9 eV against a measured 8.9 (Afanas'ev and Stesmans, 2000), and MgO's barriers on GaN are 2.3 eV for holes and 0.1 for electrons, against a measured 1.2 and 2.8 (Supardan and colleagues, 2019)."], "quench_ps": 14.4, "partly_crystallised": false, "density_g_cm3": 7.454, "optical_permittivity_zz": 4.008, "gap_ev": {"r2scan": 3.889, "hse06": 4.773, "dielectric_dependent_pbe0": 5.508, "dielectric_dependent_pbe0_with_vibrations": 5.351}, "cations": {"Hf": {"anions_around": 6.346, "median_bond_angstrom": 2.121}, "Mg": {"anions_around": 4.706, "median_bond_angstrom": 2.033}}, "largest_force_left_ev_angstrom": 0.025, "structure_from_learned_potential": {"lattice_angstrom": [[11.098, 0.0, 0.0], [0.0, 11.098, 0.0], [0.0, 0.0, 11.098]], "sites_fractional": [["Mg", 0.6145, 0.4096, 0.2047], ["O", 0.8194, 0.8273, 0.1693], ["N", 0.6233, 0.26, 0.6563], ["Hf", 0.7998, 0.185, 0.1932], ["Hf", 0.2349, 0.5804, 0.4793], ["Mg", 0.9652, 0.1468, 0.4451], ["O", 0.9285, 0.2721, 0.3045], ["Hf", 0.2168, 0.7652, 0.2441], ["Hf", 0.4585, 0.3763, 0.5461], ["O", 0.6968, 0.5892, 0.2529], ["Hf", 0.9585, 0.7232, 0.5102], ["N", 0.9121, 0.6037, 0.3639], ["Mg", 0.178, 0.7302, 0.7444], ["Hf", 0.348, 0.2233, 0.0642], ["Hf", 0.3184, 0.4618, 0.8824], ["Hf", 0.469, 0.0867, 0.5802], ["Mg", 0.0717, 0.3999, 0.6723], ["Mg", 0.5396, 0.6739, 0.1924], ["Hf", 0.0792, 0.5096, 0.0693], ["O", 0.4653, 0.2986, 0.1839], ["O", 0.5929, 0.7027, 0.5116], ["O", 0.3759, 0.6893, 0.4805], ["O", 0.7457, 0.3198, 0.0817], ["Hf", 0.3266, 0.4307, 0.2469], ["O", 0.1333, 0.9188, 0.1698], ["O", 0.0634, 0.0525, 0.8022], ["Hf", 0.4462, 0.6786, 0.6473], ["O", 0.1872, 0.8986, 0.6701], ["O", 0.9456, 0.4565, 0.7861], ["O", 0.0056, 0.7283, 0.7094], ["N", 0.898, 0.5394, 0.0519], ["O", 0.1053, 0.06, 0.3738], ["O", 0.6213, 0.9776, 0.4616], ["O", 0.9189, 0.9352, 0.966], ["Mg", 0.986, 0.9193, 0.7071], ["O", 0.7941, 0.8066, 0.4375], ["O", 0.0627, 0.6917, 0.1443], ["O", 0.0633, 0.5336, 0.5365], ["O", 0.1666, 0.8246, 0.9093], ["Hf", 0.7213, 0.9228, 0.3183], ["O", 0.6064, 0.0199, 0.7007], ["Mg", 0.584, 0.3817, 0.7928], ["N", 0.3662, 0.7695, 0.136], ["Mg", 0.3183, 0.2232, 0.7883], ["Hf", 0.1775, 0.9293, 0.4905], ["O", 0.3645, 0.244, 0.624], ["O", 0.5151, 0.2094, 0.4475], ["Mg", 0.9658, 0.109, 0.9367], ["O", 0.6133, 0.9647, 0.9464], ["Hf", 0.8694, 0.6177, 0.7671], ["O", 0.1967, 0.5936, 0.9406], ["O", 0.213, 0.3689, 0.7753], ["Hf", 0.8518, 0.3876, 0.945], ["O", 0.3625, 0.7808, 0.7831], ["O", 0.7111, 0.4883, 0.8598], ["Mg", 0.0616, 0.2647, 0.1697], ["O", 0.5593, 0.8389, 0.268], ["O", 0.3008, 0.8914, 0.3503], ["O", 0.9577, 0.128, 0.1142], ["O", 0.4424, 0.5962, 0.9153], ["O", 0.0657, 0.2931, 0.5155], ["O", 0.434, 0.3162, 0.8976], ["Hf", 0.6817, 0.8485, 0.599], ["O", 0.6049, 0.7555, 0.0447], ["O", 0.7909, 0.7256, 0.8903], ["O", 0.093, 0.4331, 0.2364], ["O", 0.0225, 0.3424, 0.0084], ["O", 0.2498, 0.5919, 0.2886], ["Hf", 0.3256, 0.7318, 0.9639], ["Hf", 0.8626, 0.6478, 0.1945], ["Hf", 0.7039, 0.2836, 0.4862], ["Mg", 0.2506, 0.0437, 0.2573], ["O", 0.3773, 0.0513, 0.7503], ["O", 0.8236, 0.4193, 0.4846], ["Hf", 0.9852, 0.4263, 0.3976], ["Mg", 0.6211, 0.6423, 0.9015], ["O", 0.8302, 0.1695, 0.5566], ["Hf", 0.7256, 0.5849, 0.4478], ["O", 0.6595, 0.0468, 0.1825], ["Hf", 0.7548, 0.1302, 0.7144], ["O", 0.6012, 0.4457, 0.4555], ["O", 0.4099, 0.0654, 0.1654], ["O", 0.8527, 0.0473, 0.324], ["Hf", 0.4966, 0.9151, 0.8034], ["Mg", 0.463, 0.832, 0.4215], ["O", 0.3057, 0.0677, 0.4965], ["Hf", 0.7598, 0.8639, 0.9925], ["O", 0.273, 0.4039, 0.0562], ["N", 0.3124, 0.4085, 0.4362], ["O", 0.8118, 0.9469, 0.6953], ["O", 0.681, 0.2662, 0.3039], ["O", 0.2535, 0.137, 0.9359], ["O", 0.2696, 0.6026, 0.6633], ["O", 0.3848, 0.9195, 0.9543], ["Mg", 0.2335, 0.2357, 0.4907], ["O", 0.1372, 0.7464, 0.4327], ["O", 0.8345, 0.207, 0.8582], ["O", 0.4822, 0.4947, 0.686], ["Hf", 0.4987, 0.9165, 0.1039], ["Mg", 0.5318, 0.1618, 0.2737], ["Hf", 0.2226, 0.9832, 0.8347], ["O", 0.9976, 0.9047, 0.5273], ["O", 0.4716, 0.5196, 0.2137], ["O", 0.2299, 0.2182, 0.2023], ["Mg", 0.0475, 0.8372, 0.0355], ["O", 0.4703, 0.8816, 0.6002], ["N", 0.8038, 0.6532, 0.6067], ["O", 0.5951, 0.7607, 0.7528], ["Mg", 0.9987, 0.0036, 0.2372]]}, "structure_after_r2scan": {"lattice_angstrom": [[11.192, 0.045, 0.006], [0.045, 11.059, 0.02], [0.006, 0.02, 10.976]], "sites_fractional": [["Mg", 0.6159, 0.4101, 0.2016], ["O", 0.8214, 0.827, 0.1692], ["N", 0.6214, 0.2551, 0.6564], ["Hf", 0.8008, 0.1857, 0.1929], ["Hf", 0.2333, 0.5787, 0.4835], ["Mg", 0.9651, 0.1483, 0.4467], ["O", 0.9274, 0.2743, 0.3039], ["Hf", 0.2166, 0.7648, 0.2446], ["Hf", 0.4566, 0.372, 0.5424], ["O", 0.7007, 0.587, 0.2499], ["Hf", 0.9577, 0.7245, 0.5113], ["N", 0.9145, 0.6063, 0.3625], ["Mg", 0.1744, 0.7239, 0.753], ["Hf", 0.3451, 0.2347, 0.0584], ["Hf", 0.3192, 0.4714, 0.8453], ["Hf", 0.4719, 0.0862, 0.5799], ["Mg", 0.064, 0.3934, 0.6701], ["Mg", 0.5407, 0.6749, 0.1949], ["Hf", 0.0847, 0.5078, 0.0609], ["O", 0.4681, 0.3016, 0.1755], ["O", 0.5913, 0.7003, 0.5126], ["O", 0.3708, 0.6897, 0.4919], ["O", 0.746, 0.3223, 0.082], ["Hf", 0.3275, 0.4332, 0.2452], ["O", 0.132, 0.919, 0.1715], ["O", 0.0667, 0.0535, 0.8005], ["Hf", 0.4488, 0.6766, 0.6539], ["O", 0.1845, 0.8939, 0.6709], ["O", 0.9402, 0.4534, 0.7818], ["O", 0.0047, 0.7262, 0.7117], ["N", 0.9033, 0.5417, 0.043], ["O", 0.108, 0.0643, 0.375], ["O", 0.6263, 0.9841, 0.4647], ["O", 0.9177, 0.9364, 0.963], ["Mg", 0.9866, 0.9187, 0.7087], ["O", 0.7923, 0.8057, 0.4372], ["O", 0.0677, 0.6886, 0.1396], ["O", 0.0642, 0.5332, 0.5385], ["O", 0.1671, 0.8256, 0.9142], ["Hf", 0.7213, 0.9257, 0.3198], ["O", 0.6075, 0.0176, 0.7037], ["Mg", 0.5824, 0.3763, 0.7967], ["N", 0.3673, 0.7657, 0.1397], ["Mg", 0.3133, 0.2198, 0.7878], ["Hf", 0.1778, 0.9292, 0.491], ["O", 0.3641, 0.2427, 0.6238], ["O", 0.5128, 0.2123, 0.4443], ["Mg", 0.968, 0.1109, 0.9355], ["O", 0.6112, 0.9668, 0.9475], ["Hf", 0.868, 0.6177, 0.7697], ["O", 0.1982, 0.5945, 0.9239], ["O", 0.2045, 0.3613, 0.7712], ["Hf", 0.8528, 0.3879, 0.944], ["O", 0.3599, 0.7835, 0.7811], ["O", 0.7094, 0.4878, 0.8601], ["Mg", 0.0617, 0.2657, 0.1697], ["O", 0.5592, 0.8414, 0.2721], ["O", 0.3006, 0.8899, 0.3509], ["O", 0.9587, 0.1282, 0.1151], ["O", 0.4448, 0.5995, 0.9116], ["O", 0.0654, 0.2921, 0.5141], ["O", 0.4263, 0.3196, 0.89], ["Hf", 0.6821, 0.8476, 0.5999], ["O", 0.6064, 0.7575, 0.0473], ["O", 0.7888, 0.7272, 0.8922], ["O", 0.0901, 0.4353, 0.2335], ["O", 0.0231, 0.3401, 0.005], ["O", 0.2488, 0.5913, 0.2937], ["Hf", 0.3271, 0.7291, 0.9657], ["Hf", 0.8644, 0.6468, 0.1898], ["Hf", 0.7055, 0.2861, 0.4875], ["Mg", 0.253, 0.0462, 0.2556], ["O", 0.3775, 0.0492, 0.7501], ["O", 0.8249, 0.4213, 0.4834], ["Hf", 0.9861, 0.4279, 0.3957], ["Mg", 0.6222, 0.6426, 0.9049], ["O", 0.832, 0.1724, 0.56], ["Hf", 0.7264, 0.5856, 0.4474], ["O", 0.6624, 0.0484, 0.1805], ["Hf", 0.7541, 0.1277, 0.7154], ["O", 0.6032, 0.4479, 0.4647], ["O", 0.4111, 0.0677, 0.1649], ["O", 0.8537, 0.0478, 0.3262], ["Hf", 0.4963, 0.9147, 0.804], ["Mg", 0.4598, 0.8277, 0.4234], ["O", 0.308, 0.0649, 0.4986], ["Hf", 0.759, 0.8676, 0.9921], ["O", 0.272, 0.4123, 0.0547], ["N", 0.3097, 0.4076, 0.437], ["O", 0.8123, 0.944, 0.6964], ["O", 0.6815, 0.2668, 0.3044], ["O", 0.2544, 0.1339, 0.9386], ["O", 0.2724, 0.5911, 0.6776], ["O", 0.386, 0.9148, 0.9565], ["Mg", 0.2321, 0.2333, 0.4894], ["O", 0.1376, 0.7461, 0.4357], ["O", 0.8326, 0.2051, 0.8593], ["O", 0.4735, 0.4861, 0.6932], ["Hf", 0.4981, 0.9181, 0.1056], ["Mg", 0.5327, 0.1648, 0.2684], ["Hf", 0.224, 0.9802, 0.8349], ["O", 0.9971, 0.9065, 0.5253], ["O", 0.4743, 0.5208, 0.2252], ["O", 0.2318, 0.2243, 0.2037], ["Mg", 0.0451, 0.8385, 0.037], ["O", 0.4746, 0.8814, 0.5993], ["N", 0.8037, 0.6556, 0.6076], ["O", 0.5941, 0.7582, 0.7546], ["Mg", 0.0005, 0.0055, 0.241]]}, "run_times": ["r²SCAN and HSE06 on the channel's crystal in our DFT code (8 atoms): 8 s on 16 vCPUs (Intel Xeon).", "melt, quench and vibrations of the glass with PET-MAD, 6 runs (109 atoms): 982 to 1,093 s each on 4 vCPUs (Intel Xeon).", "r²SCAN relaxation of the glass in our DFT code, 6 runs (109 atoms): 286 to 895 s each on 16 vCPUs (Intel Xeon).", "levels of the glass in our DFT code, once with HSE06 and twice with dielectric-dependent PBE0, 6 runs (109 atoms): 573 to 1,257 s each on 16 vCPUs (Intel Xeon).", "melt and quench of the insulator on the channel with PET-MAD, 10 runs (280 atoms): 1,103 to 1,906 s each on 16 vCPUs (AMD EPYC, Intel Xeon).", "r²SCAN relaxation of the stack in our DFT code, 10 runs (376 atoms): 201 to 757 s each on 16 vCPUs (Intel Xeon)."]}